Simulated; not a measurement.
{"formula": "Cd5OS4", "space_group": "I-4m2", "property": "large polarons", "method": {"name": "r²SCAN, by Fröhlich's model and Feynman's solution of it, from the band masses, the Born charges and the vibrations at Γ", "program": "dft", "known_error": "In our tests on six simple semiconductors and halides, the electrons' coupling lay within 20% of the value that follows from measurements in five (listed by Devreese, arXiv:cond-mat/0004497) and was half of it in CuCl (whose measured phonon we took from memory), and holes, edges of d or f bands and compounds of Pb, Bi or Po weren't tested."}, "notes": ["Masses are in electron masses, at the polar phonons' energy from each band edge, and α is the Fröhlich coupling. The model leaves out short-range forces, which can trap a carrier whatever its α.", "Here k is in the reciprocal vectors of the cell that is given.", "The remaining notes are on the crystal's structure and ground state.", "The gap of an oxide of Zn, Cd, In or tetravalent Sn in r²SCAN is often half the real one."], "caution": "Some of these results are doubtful; see the notes after them.", "structure": {"cell": {"a": 4.093, "c": 27.639}, "sites": [["Cd", "2a", 0, 0, 0], ["Cd", "4e", 0, 0, 0.2165], ["Cd", "4e", 0, 0, 0.3913], ["O", "2c", 0, 0.5, 0.25], ["S", "4f", 0, 0.5, 0.0543], ["S", "4f", 0, 0.5, 0.6627]], "relaxed_in": "r²SCAN", "starting_structure": "a calculated one, made by putting other elements into a structure from the Materials Project or the Crystallography Open Database and relaxing it with the learned potential PET-OMat"}, "values": {"electron_frohlich_coupling": 0.525, "electron_polaron_binding_meV": 21, "electron_polaron_mass_m_e": 0.16, "hole_frohlich_coupling": null, "hole_polaron_binding_meV": null, "hole_polaron_mass_m_e": null, "mean_longitudinal_polar_phonon_meV": 39}, "ground_state": {"method": "r²SCAN", "program": "dft", "energy_above_hull_meV_per_atom": 48, "magnetic_order": "none"}, "notes_on_the_results": {"notes": ["ε∞ is 5.72 and ε₀ is 9.89, and 1/ε∞ − 1/ε₀, as a mean over directions, is 0.0737. The longitudinal polar modes that screen most lie between 36 and 49 meV.", "Electrons, at Γ: the conductivity mass is 0.14, and α uses ⟨√m⟩² = 0.14. Summed over the polar modes, α is 0.53, and with a mean phonon of 39 meV the length √(ħ/2mω) is 25.9 Å. The polaron is bound by 20.8 meV, and its mass is 0.16.", "Holes, at Γ: the conductivity mass is 0.42, and α uses ⟨√m⟩² = 1.6, over 3 bands. Summed over the polar modes, α is 1.72, and with a mean phonon of 39 meV the length √(ħ/2mω) is 7.9 Å. The polaron is bound by 69.1 meV, and its mass is 0.51. With the band's anisotropy, the coupling is taken to add to the polaron's mass as α = 1.12 would in a round band. The bands' mixing, which is left out, would make the polaron heavier. By direction and band, the masses run from about 0.16 to 16 or more, so one mass stands for them only roughly. None of these numbers for the holes counts as a value, since in some directions their band turns back short of the energy at which its mass is fitted, which can make the conductivity mass several times too light, and since in r²SCAN another valley at a point near k = (0.08, 0.08, 1), or a flat stretch of the band, lies within 0.05 eV of their edge, and the model leaves that out.", "With so narrow a calculated gap, ε∞ and a light band's mass can be far off, and the polarons' values with them."]}, "run_times": {"this_property": ["r²SCAN DFPT Γ-point phonons, permittivity and Born charges with their ground state (10 atoms, 128 k-points, further k-points of its own for the field's response): 92 s on 16 vCPUs (AMD EPYC).", "r²SCAN single point with band energies, 3 runs (10 atoms, 49 k-points): from 10 s (bands at 7 k-points) to 15 s (bands at 49 k-points) on 4 vCPUs (AMD EPYC), summing to 35 s.", "Together these used 27 vCPU-minutes."]}}